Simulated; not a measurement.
{"formula": "Ag4MgPd3O8", "space_group": "C2/m", "property": "relaxed structure and formation energy", "method": {"name": "r²SCAN", "program": "dft", "known_error": "On oxides and halides in our tests, it missed measured formation enthalpies by 0.07 eV per atom and volumes by 1% on average. Its competing phases and elements may have used any of our builds. Put on one zero, their energies agreed within 0.13 meV per atom in nine of ten, but about one magnetic run in fifty ended in another state."}, "notes": ["A learned potential took the relaxation's first steps, and DFT finished it. No distortion of lower symmetry was looked for, except any that an order of spins or orbitals brings, so the crystal may be unstable against one.", "The hull is built from a list of measured and predicted phases of these elements, in the same method. Most of those were relaxed by a learned potential and then loosely by DFT, which in a few left the potential's cell as it was.", "In our tests the cohesive energies of 22 transition metals missed by 0.4 eV per atom on average, and a compound carries its elements' errors in proportion.", "The states at the Fermi level are averaged over about 0.1 eV.", "A label such as Ag1 counts that element's sites, in the structure's order.", "Without a U, r²SCAN can turn an insulating oxide or halide with moments into a metal.", "r²SCAN can give a metal moments that are too large, or that the real one lacks, and can choose the wrong order."], "caution": "Some of these results are doubtful; see the notes after them.", "structure": {"cell": {"a": 10.81, "b": 6.149, "c": 7.175, "beta": 119.46}, "sites": [["Ag", "2a", 0, 0, 0], ["Ag", "2b", 0, 0.5, 0], ["Ag", "4e", 0.25, 0.25, 0], ["Mg", "2c", 0, 0, 0.5], ["Pd", "2d", 0, 0.5, 0.5], ["Pd", "4f", 0.25, 0.25, 0.5], ["O", "4i", 0.1142, 0, 0.3338], ["O", "4i", 0.3754, 0, 0.6741], ["O", "8j", 0.1394, 0.2554, 0.662]], "relaxed_in": "r²SCAN", "before_relaxation": {"source": "a guess, made by putting other elements into another crystal's structure, and relaxing or resizing it with learned potentials", "space_group": "R-3m", "cell": {"a": 6.196, "c": 18.72}, "sites": [["Ag", "3a", 0, 0, 0], ["Ag", "9e", 0.5, 0, 0], ["Mg", "3b", 0, 0, 0.5], ["Pd", "9d", 0.5, 0, 0.5], ["O", "6c", 0, 0, 0.1123], ["O", "18h", 0.1633, 0.8367, 0.221]]}}, "values": {"formation_energy_eV_per_atom": -0.727, "energy_above_hull_meV_per_atom": 0, "cohesive_energy_eV_per_atom": 3.74, "band_gap_eV": 0.0, "states_at_fermi_level_per_eV_per_atom": 0.27, "unenhanced_sommerfeld_coefficient_mJ_per_K2_per_mol_of_atoms": 0.64, "density_g_per_cm3": 7.22, "volume_Å3_per_atom": 12.98, "magnetic_order": "ferromagnetic", "kind_of_order_is_decided_in_this_method": false, "net_moment_μB_per_formula_unit": 0.78, "dimensions_of_bonding": 3, "is_polar": false, "nearest_neighbours_Å": {"Pd–O": 2.02, "Ag–O": 2.05, "Mg–O": 2.09}, "neighbours": {"Ag1, Ag2 and Ag3": "2 O at 2.05 to 2.11 Å (180° apart) and 6 Ag at 3.07 to 3.11 Å", "Mg": "6 O (4 at 2.09 and 2 at 2.10 Å) [MgO₆ octahedron, angles 81 to 99°]", "Pd1": "6 O (4 at 2.04 and 2 at 2.24 Å) [PdO₆ octahedron, angles 81 to 99°]", "Pd2": "6 O (2 at 2.02, 2 at 2.04 and 2 at 2.05 Å) [PdO₆ octahedron, angles 82 to 98°]", "O1 and O3": "2 Pd at 2.04 to 2.05 Å, 1 Ag at 2.09 to 2.11 Å and 1 Mg at 2.09 to 2.10 Å", "O2": "3 Pd (2 at 2.02 and 1 at 2.24 Å) and 1 Ag at 2.05 Å"}, "shortest_distances_of_other_pairs_Å": {"Mg–Pd": 3.07, "Pd–Pd": 3.07, "Ag–Mg": 3.59, "Ag–Pd": 3.59}, "lowest_mixture_of_other_formulas": [{"formula": "AgPdO2", "space_group": "P2/m", "share_of_atoms": 0.625, "formation_energy_eV_per_atom": -0.437, "structure_is_from": "the Materials Project"}, {"formula": "Mg2PdO4", "space_group": "Cmmm", "share_of_atoms": 0.219, "formation_energy_eV_per_atom": -1.952, "structure_is_by_analogy": true}, {"formula": "Ag2O", "space_group": "Pn-3m", "share_of_atoms": 0.094, "formation_energy_eV_per_atom": -0.148, "structure_is_from": "the Materials Project"}, {"formula": "AgO", "space_group": "P2_1/c", "share_of_atoms": 0.062, "formation_energy_eV_per_atom": -0.156, "structure_is_from": "the Materials Project"}], "energy_above_that_mixture_meV_per_atom": -3}, "notes_on_the_results": {"notes": ["The crystal's relaxation began in space group R-3m with 16 atoms in the primitive cell, and didn't keep that symmetry.", "Through its 6 O, Mg shares edges with 6 Pd. Through its 6 O, each Pd shares edges with 2 Mg and 4 Pd. That count leaves out Ag.", "The formation energy is relative to fcc Ag, hcp Mg, fcc Pd (ferromagnetic in r²SCAN, unlike the real metal; the moments lower that metal by about 10 meV per Pd atom) and O₂ molecules.", "Another structure of this formula, one built by analogy with a form of LiAg₄Pd₃O₈, in space group R-3m, lies 4 meV per atom above the crystal, which counts as a tie, and has nearly the same volume.", "The magnetic order is undecided, since the orders that were compared may have ended in different structures or states."]}, "run_times": {"relaxation_and_ground_state": ["The learned potential PET-MAD, first guess at the structure, which DFT may not use (16 atoms): 11 s on 4 vCPUs (AMD EPYC).", "r²SCAN single point, 7 runs (16 atoms): from 8 s (108 k-points, light settings) to 15 s (100 k-points, spin-polarised, light settings) on 4 vCPUs (AMD EPYC), summing to 84 s.", "r²SCAN single point, 9 runs (spin-polarised): from 6 s (16 atoms, 108 k-points, light settings) to 98 s (16 atoms, 1,350 k-points) on 16 vCPUs (AMD EPYC), summing to 5.7 min.", "r²SCAN relaxation, 2 runs (16 atoms, 200 k-points, spin-polarised): 19 s (6 steps) and 70 s (10 steps) on 16 vCPUs (AMD EPYC).", "r²SCAN single point with band energies (16 atoms, 1,350 k-points, bands at 283 k-points, spin-polarised): 2.0 min on 16 vCPUs (AMD EPYC).", "Together these used 2.6 vCPU-hours."]}}